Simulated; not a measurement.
{"formula": "SrSeO3", "space_group": "Pnma", "property": "electronic permittivity and Born charges", "method": {"name": "HSE06 perturbation theory, with the ions held, on the structure from r²SCAN", "program": "dft", "known_error": "In our tests of HSE06 on 19 crystals without moments, the electronic permittivity was typically 2% from the measured one, and at worst 35% too low."}, "notes": ["Those differ slightly, which adds to the error of any difference between the runs, and can by itself fail a check.", "The indices and the reflectance, at normal incidence, hold well below the gap and above the vibrations, and the polarisability is by Clausius and Mossotti's relation. A single permittivity is a mean over directions, and the single index and the reflectance follow from the mean electronic permittivity. The principal indices are listed lowest first, and the birefringence is their spread.", "Tensors have x along a and y in the plane of a and b, and a Born tensor is that of the atom at its site's listed position, with a row for each direction of the field. An element's sites are numbered in the structure's order.", "The structure's stability wasn't tested in HSE06.", "The remaining notes are on the crystal's structure and ground state.", "The gap in r²SCAN is typically 20 to 30% too narrow, by our tests."], "caution": "Some of these results are doubtful; see the notes after them.", "structure": {"cell": {"a": 12.519, "b": 5.475, "c": 4.467}, "sites": [["Sr", "4c", 0.1498, 0.25, 0.0279], ["Se", "4c", 0.421, 0.25, 0.9983], ["O", "4c", 0.4452, 0.25, 0.6241], ["O", "8d", 0.1647, 0.5103, 0.5331]], "relaxed_in": "r²SCAN", "starting_structure": "a calculated one from the Materials Project"}, "values": {"electronic_permittivity": 3.13, "refractive_index": 1.77, "principal_refractive_indices": [1.729, 1.79, 1.791], "birefringence": 0.062, "reflectance_below_the_gap": 0.077, "electronic_polarisability_Å3_per_formula_unit": 7.6, "electronic_permittivity_tensor": [[2.99, 0, 0], [0, 3.21, 0], [0, 0, 3.21]], "born_charges_e": [{"site": "Sr", "mean": 2.58, "tensor": [[2.66, 0, 0.03], [0, 2.49, 0], [-0.07, 0, 2.58]]}, {"site": "Se", "mean": 2.46, "tensor": [[1.97, 0, -0.59], [0, 2.78, 0], [-0.48, 0, 2.61]]}, {"site": "O1", "mean": -1.69, "tensor": [[-1.25, 0, 0.62], [0, -1.19, 0], [0.07, 0, -2.63]]}, {"site": "O2", "mean": -1.67, "tensor": [[-1.69, 0.24, -0.01], [0.73, -2.04, 0.03], [-0.19, 0.27, -1.28]]}]}, "ground_state": {"method": "r²SCAN", "program": "dft", "energy_above_hull_meV_per_atom": 0, "magnetic_order": "none"}, "notes_on_the_results": {"notes": ["The field's k-mesh was a little too coarse. So HSE06's response is corrected by two thirds of the change that r²SCAN shows from that mesh to a converged one, since HSE06's electronic permittivity changed by about that share in our tests. Uncorrected, the mean electronic permittivity is 3.11."]}, "run_times": {"this_property": ["HSE06 single point (20 atoms, 8 k-points): 14 s on 16 vCPUs (AMD EPYC).", "HSE06 DFPT permittivity and Born charges with their ground state (20 atoms, 8 k-points): 8.6 min on 16 vCPUs (AMD EPYC).", "r²SCAN DFPT permittivity and Born charges with their ground state (20 atoms, 8 k-points): 80 s on 4 vCPUs (AMD EPYC).", "r²SCAN DFPT permittivity and Born charges with their ground state (20 atoms, 40 k-points, further k-points of its own for the field's response): 24 s on 16 vCPUs (AMD EPYC).", "Together these used 2.5 vCPU-hours."]}}